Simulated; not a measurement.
{"formula": "CaAl9ZrO15(BO3)", "space_group": "P6_3/m", "property": "electric field gradients and quadrupole couplings", "method": {"name": "r²SCAN", "program": "dft", "known_error": "In our tests on 74 crystals, 83 quadrupole couplings of various elements lay typically 10% from the measured ones, and within 25% four times in five, though small ones can be far off."}, "notes": ["The gradients are for atoms at rest. Vzz is the tensor's principal value of largest size. A coupling is the size of eQVzz/h, for the isotope's tabulated quadrupole moment Q (Stone, IAEA, INDC(NDS)-0833, 2021). A site's number counts its element's sites in the structure's order.", "The remaining notes are on the crystal's structure and ground state.", "The gap in r²SCAN is typically 20 to 30% too narrow, by our tests."], "values": {"sites": {"Ca": {"Vzz_1e21_V_per_m2": 7.57, "asymmetry": 0.0, "isotope": "43Ca", "quadrupole_coupling_size_MHz": 7.47, "highest_NQR_line_MHz": 1.6}, "Al1": {"Vzz_1e21_V_per_m2": 2.11, "asymmetry": 0.45, "Vzz_axis": "at right angles to c", "isotope": "27Al", "quadrupole_coupling_size_MHz": 7.47, "highest_NQR_line_MHz": 2.16}, "Al2": {"Vzz_1e21_V_per_m2": 2.02, "asymmetry": 0.18, "Vzz_axis": "towards a neighbouring O", "isotope": "27Al", "quadrupole_coupling_size_MHz": 7.18, "highest_NQR_line_MHz": 2.14}, "Zr": {"Vzz_1e21_V_per_m2": -10.2, "asymmetry": 0.0, "isotope": "91Zr", "quadrupole_coupling_size_MHz": 43.4, "highest_NQR_line_MHz": 13.0}, "B": {"Vzz_1e21_V_per_m2": 2.87, "asymmetry": 0.0, "isotope": "11B", "quadrupole_coupling_size_MHz": 2.82, "highest_NQR_line_MHz": 1.41}, "O1": {"Vzz_1e21_V_per_m2": 2.55, "asymmetry": 0.76, "isotope": "17O", "quadrupole_coupling_size_MHz": 1.58, "highest_NQR_line_MHz": 0.434}, "O2": {"Vzz_1e21_V_per_m2": 5.38, "asymmetry": 0.73, "isotope": "17O", "quadrupole_coupling_size_MHz": 3.33, "highest_NQR_line_MHz": 0.92}, "O3": {"Vzz_1e21_V_per_m2": -3.15, "asymmetry": 0.38, "isotope": "17O", "quadrupole_coupling_size_MHz": 1.95, "highest_NQR_line_MHz": 0.569}, "O4": {"Vzz_1e21_V_per_m2": -2.53, "asymmetry": 0.66, "isotope": "17O", "quadrupole_coupling_size_MHz": 1.57, "highest_NQR_line_MHz": 0.439}}}, "structure": {"cell": {"a": 8.723, "c": 8.463}, "sites": [["Ca", "2b", 0, 0, 0], ["Al", "6h", 0.005, 0.3371, 0.25], ["Al", "12i", 0.0182, 0.3614, 0.5782], ["Zr", "2c", "1/3", "2/3", 0.25], ["B", "2d", "2/3", "1/3", 0.25], ["O", "6h", 0.1098, 0.781, 0.25], ["O", "6h", 0.5525, 0.3987, 0.25], ["O", "12i", 0.1071, 0.8071, 0.5821], ["O", "12i", 0.118, 0.5229, 0.0927]], "relaxed_in": "r²SCAN", "starting_structure": "a calculated one from the Materials Project"}, "ground_state": {"method": "r²SCAN", "program": "dft", "energy_above_hull_meV_per_atom": 0, "magnetic_order": "none"}, "notes_on_the_results": {"notes": ["By Löwdin's projections, Al1's p orbital along the axis of Vzz holds 0.41 electrons, and the two across it 0.42 each on average; Al2's p orbital along the axis of Vzz holds 0.39 electrons, and the two across it 0.43 each on average. These counts move charge from anions to cations, so they compare only between sites with like neighbours, and to about 0.03 electron. In our tests an imbalance of under 0.2 electron followed the gradient poorly.", "The remaining notes are on the crystal's structure and ground state.", "The crystal's relaxation began in space group P6_3 with 60 atoms in the primitive cell, and ended within 0.03 Å of the higher symmetry of space group P6_3/m."]}, "run_times": {"this_property": ["r²SCAN single point with electric field gradients (60 atoms, 5×5×5 k-mesh): 10 s on 16 vCPUs (AMD EPYC).", "r²SCAN single point (60 atoms, 5×5×5 k-mesh): 20 s on 16 vCPUs (AMD EPYC).", "Together these used 8.0 vCPU-minutes."]}}